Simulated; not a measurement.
{"material": "amorphous SiO₂/largely crystalline HfO₂ with an oxide layer of 75% C and 25% Ag", "family": "dipole layers between amorphous silica and largely crystalline hafnia", "design": {"dopant": "C", "codopant": "Ag", "share": 25}, "added_cations_1e14_per_cm2": {"Ag": 1.81, "C": 5.44}, "method": "Learned potentials made this structure. NEP89 quenched the two films, and PET-MAD relaxed them, and then, with every mass set to 25 u, melted the middle of the stack at 5000 K, held it at 3200 K for 4.5 ps, cooled it to 1400 K in 9 ps and then to 100 K, and relaxed it. r²SCAN at 500 eV (PAW, Γ point, dipole correction) then relaxed it for up to 12 steps, towards 0.12 eV/Å. Atoms tagged 0 stayed where the potentials put them, and those tagged 2 moved as one body. The undoped stacks' and crystalline oxides' values were calculated beforehand in the DFT code, with the same PAW files. A threshold shift is the vacuum step of a blank, which is the same stack with a layer of HfO₂, less this stack's. In trials with C alone, no chain of bonds joined the silica to the hafnia in 12 of 16 cells. The shift of such a cell is that of two separate faces with the oxide between them, and not of a bonded gate stack. About half of the carbon was free CO₂.", "check_against_measurements": "This method missed its check: for six elements, differences between mean shifts were 0.32 V off, where 0.25 was allowed and predicting no change gives 0.44. That supports a large change's direction, and not its size. The other quantities are unchecked. No measured shift was compared for Ag. No measured shift was compared for C.", "limits": "There is no silicon channel, gate metal or fixed charge, and the layer was put at the interface by hand. The potentials have no explicit long-range electrostatics. PET-MAD's energies favour large dipoles more than r²SCAN's do, so it probably exaggerates differences between layers. The slab's free faces can set its gap. The melt's height is fixed by an assumed volume for each oxide, which the added thickness mostly repeats.", "note": "This is one small glass. Its step scatters from glass to glass by 0.6 to 1.2 V, depending on the layer, so only the mean of many is a prediction. A state's shares are as the DFT code divides it among the atoms, and another division would give other shares.", "zero_of_the_shifts": "The blank only adds HfO₂ to HfO₂, which should shift nothing, yet its vacuum step lies 0.26 ± 0.05 V from that of the stack with no layer, for an unknown cause. So the zero of these shifts is unsure by about that much, and those from the blank were mostly more negative than the measured ones.", "threshold_shift_of_all_cells_V": {"mean": -0.97, "standard_error": 0.121, "cells": 117, "mean_from_the_stack_with_no_layer": -0.696}, "r2SCAN": {"vacuum_step_hafnia_less_silica_eV": 1.02, "slab_gap_eV": 2.07, "highest_filled_state_shares": {"O": 0.56, "Si": 0.0, "Hf": 0.04, "Ag": 0.4, "C": 0.0}, "lowest_empty_state_shares": {"O": 0.55, "Si": 0.11, "Hf": 0.0, "Ag": 0.32, "C": 0.02}, "threshold_shift_V": -1.936, "largest_force_left_eV_per_angstrom": 0.72, "dopants": {"Ag": {"effective_coordination_number": 4.06, "oxygen_bond_angstrom": 2.377, "share_of_its_oxygens_on_Si": 0.5, "share_of_its_oxygens_on_Hf": 0.38}, "C": {"effective_coordination_number": 2.31, "oxygen_bond_angstrom": 1.2, "share_of_its_oxygens_on_Si": 0.0, "share_of_its_oxygens_on_Hf": 0.43}}, "Si_O_Si_bridges": 48, "oxygens_on_one_Si": 1, "O_O_bonds": 0}, "structure_from_the_learned_potentials": {"cell_angstrom": [10.5, 10.5, 30.0], "elements": "O O O O O O O O O O Si O O Si O Si O Si Si Si O O Si O Si Si O O O O O O O O O Si Si Si Si O O O O Si Si Si Si O O O O O O Si O Si Si Si O Si Si O O O Si O O O O O O O O O Hf O O Hf O O O O Hf Hf O Hf Hf O O O O O O O Hf Hf Hf O O O Hf O O O O Hf O O O O O Hf Hf O O O O Hf O O O Hf Hf O O Hf Hf O O O Hf O Hf O O Hf Hf O Hf O Hf O O O Ag O O C O C O C O C O O C O O O O Ag O O C", "tags": "111111010110011001101100110001111110100000001100101011010100010101000000212212122222111121121111122112211112221212222211212122112222211111212211111111111111111111111", "positions_angstrom": [[1.859, 5.691, 12.226], [4.395, 6.598, 12.766], [9.243, 10.149, 10.703], [1.288, 0.397, 9.942], [10.158, 4.93, 10.904], [0.19, 3.903, 13.338], [4.453, 9.65, 6.788], [9.997, 0.846, 12.947], [8.537, 1.467, 6.339], [8.606, 7.003, 10.779], [3.456, 5.474, 11.973], [7.376, 3.233, 5.026], [0.946, 4.693, 7.028], [3.475, 2.343, 12.409], [5.641, 0.054, 10.572], [6.876, 3.673, 8.95], [5.668, 2.308, 6.551], [5.824, 0.175, 12.206], [1.547, 2.025, 10.293], [7.638, 4.477, 6.067], [7.595, 4.659, 10.014], [6.952, 2.115, 9.468], [7.037, 1.801, 5.812], [3.736, 7.984, 8.847], [0.492, 2.242, 13.244], [10.319, 10.269, 9.54], [4.227, 7.091, 6.44], [0.634, 2.072, 6.62], [2.06, 8.692, 6.922], [8.984, 8.836, 12.841], [3.869, 3.948, 12.407], [3.836, 5.77, 10.376], [7.391, 0.421, 12.498], [0.568, 2.431, 11.456], [9.79, 6.358, 13.023], [10.15, 5.696, 7.052], [8.636, 7.323, 12.391], [1.544, 3.213, 7.358], [5.978, 0.838, 9.199], [6.539, 0.26, 5.435], [0.088, 8.867, 8.754], [5.784, 6.479, 8.417], [7.687, 3.846, 7.565], [4.573, 2.698, 7.677], [5.62, 7.607, 12.339], [4.738, 6.879, 9.596], [0.469, 8.68, 7.172], [9.09, 5.178, 5.927], [5.604, 7.649, 10.712], [5.279, 3.87, 8.592], [5.39, 9.185, 12.765], [10.352, 9.984, 6.396], [3.084, 1.981, 10.86], [8.938, 10.374, 12.29], [9.738, 0.863, 8.527], [0.278, 5.182, 12.394], [5.798, 6.813, 6.81], [8.965, 5.586, 10.046], [4.536, 1.378, 8.633], [9.944, 0.983, 6.926], [3.575, 8.362, 7.258], [7.066, 7.086, 12.885], [6.461, 5.6, 5.981], [2.206, 2.01, 13.359], [6.073, 9.755, 6.651], [4.803, 1.364, 12.717], [9.519, 5.755, 8.545], [6.605, 8.215, 6.499], [3.15, 3.108, 7.017], [6.627, 10.364, 8.067], [1.504, 2.949, 8.945], [10.481, 7.232, 6.655], [4.733, 1.353, 23.156], [0.071, 2.05, 14.887], [1.23, 8.074, 24.546], [1.228, 9.328, 22.963], [8.502, 6.193, 18.772], [6.479, 5.489, 23.445], [5.196, 1.558, 18.111], [1.233, 6.602, 23.158], [6.479, 4.115, 24.916], [8.227, 9.33, 22.963], [9.98, 5.491, 23.446], [4.732, 2.822, 24.547], [3.071, 5.364, 21.282], [1.29, 4.124, 20.787], [9.52, 1.511, 16.397], [6.981, 7.894, 20.568], [8.23, 6.605, 23.156], [0.01, 2.711, 20.555], [2.479, 9.502, 13.134], [1.233, 4.077, 22.966], [9.154, 10.028, 16.635], [6.441, 10.259, 21.4], [3.965, 1.163, 19.731], [5.124, 8.7, 20.912], [1.277, 9.373, 20.822], [2.982, 1.675, 24.973], [2.98, 4.116, 24.924], [6.344, 8.55, 15.718], [8.25, 9.646, 20.651], [9.975, 1.676, 24.973], [2.982, 6.926, 24.974], [1.465, 9.453, 16.295], [1.385, 5.415, 19.209], [8.704, 2.515, 21.115], [9.889, 8.196, 17.682], [6.48, 9.366, 24.921], [8.231, 1.358, 23.147], [4.73, 6.604, 23.154], [5.926, 4.474, 14.711], [9.978, 0.24, 23.446], [4.737, 3.986, 20.84], [6.479, 6.924, 24.972], [9.98, 6.926, 24.972], [4.736, 9.329, 22.961], [4.727, 4.077, 22.965], [2.98, 0.24, 23.446], [2.813, 0.238, 21.254], [9.891, 8.302, 20.722], [1.229, 1.353, 23.163], [6.792, 2.572, 18.691], [4.732, 8.074, 24.545], [6.24, 5.326, 21.419], [2.98, 9.367, 24.914], [8.23, 2.824, 24.542], [2.942, 6.741, 19.755], [3.777, 10.093, 14.962], [8.23, 4.082, 22.96], [6.485, 1.673, 24.97], [8.229, 8.074, 24.547], [9.979, 4.118, 24.917], [6.482, 0.237, 23.445], [3.002, 2.986, 20.357], [4.882, 6.982, 19.431], [10.211, 6.728, 19.529], [6.789, 5.979, 19.655], [7.956, 1.224, 19.817], [1.23, 2.826, 24.55], [8.228, 9.392, 18.556], [2.981, 5.488, 23.45], [9.975, 9.367, 24.918], [2.441, 1.258, 18.317], [5.519, 2.22, 20.605], [3.278, 9.829, 10.335], [4.572, 9.754, 19.389], [9.866, 0.224, 21.413], [9.119, 9.171, 17.648], [0.783, 0.058, 19.177], [3.125, 9.813, 14.049], [2.126, 7.247, 16.545], [6.764, 3.737, 14.404], [5.577, 4.391, 18.99], [1.761, 8.345, 16.441], [7.532, 6.579, 15.991], [7.872, 3.84, 19.978], [1.213, 1.002, 18.458], [10.251, 5.504, 21.235], [7.596, 2.995, 14.08], [1.46, 7.988, 19.286], [0.357, 1.732, 17.818], [5.537, 10.042, 17.279], [3.058, 8.098, 21.183], [7.964, 2.482, 17.064], [6.945, 7.556, 15.853]]}, "structure_after_r2SCAN": {"cell_angstrom": [10.5, 10.5, 30.0], "elements": "O O O O O O O O O O Si O O Si O Si O Si Si Si O O Si O Si Si O O O O O O O O O Si Si Si Si O O O O Si Si Si Si O O O O O O Si O Si Si Si O Si Si O O O Si O O O O O O O O O Hf O O Hf O O O O Hf Hf O Hf Hf O O O O O O O Hf Hf Hf O O O Hf O O O O Hf O O O O O Hf Hf O O O O Hf O O O Hf Hf O O Hf Hf O O O Hf O Hf O O Hf Hf O Hf O Hf O O O Ag O O C O C O C O C O O C O O O O Ag O O C", "tags": "111111010110011001101100110001111110100000001100101011010100010101000000212212122222111121121111122112211112221212222211212122112222211111212211111111111111111111111", "positions_angstrom": [[1.891, 5.624, 12.223], [4.418, 6.607, 12.768], [9.39, 10.191, 10.771], [1.369, 0.406, 9.848], [10.177, 4.892, 10.902], [0.222, 3.839, 13.335], [4.453, 9.65, 6.788], [10.049, 0.862, 13.066], [8.537, 1.467, 6.339], [8.647, 6.993, 10.784], [3.494, 5.472, 11.978], [7.376, 3.233, 5.026], [0.946, 4.693, 7.028], [3.591, 2.36, 12.342], [5.687, 0.036, 10.564], [6.876, 3.673, 8.95], [5.668, 2.308, 6.551], [5.89, 0.17, 12.204], [1.606, 2.016, 10.282], [7.638, 4.477, 6.067], [7.606, 4.657, 10.006], [6.953, 2.116, 9.457], [7.037, 1.801, 5.812], [3.736, 7.984, 8.847], [0.618, 2.194, 13.28], [10.374, 10.288, 9.538], [4.227, 7.091, 6.44], [0.634, 2.072, 6.62], [2.06, 8.692, 6.922], [9.051, 8.825, 12.854], [3.974, 3.961, 12.376], [3.85, 5.782, 10.374], [7.46, 0.403, 12.476], [0.622, 2.35, 11.458], [9.829, 6.322, 13.007], [10.15, 5.696, 7.052], [8.682, 7.312, 12.405], [1.544, 3.213, 7.358], [5.978, 0.838, 9.199], [6.539, 0.26, 5.435], [0.088, 8.867, 8.754], [5.784, 6.479, 8.417], [7.687, 3.846, 7.565], [4.573, 2.698, 7.677], [5.647, 7.618, 12.349], [4.748, 6.893, 9.604], [0.469, 8.68, 7.172], [9.09, 5.178, 5.927], [5.611, 7.669, 10.714], [5.279, 3.87, 8.592], [5.412, 9.197, 12.775], [10.352, 9.984, 6.396], [3.161, 2.037, 10.792], [9.023, 10.388, 12.353], [9.738, 0.863, 8.527], [0.305, 5.131, 12.4], [5.798, 6.813, 6.81], [8.985, 5.571, 10.06], [4.536, 1.378, 8.633], [9.944, 0.983, 6.926], [3.575, 8.362, 7.258], [7.099, 7.1, 12.866], [6.461, 5.6, 5.981], [2.33, 1.984, 13.257], [6.073, 9.755, 6.651], [4.894, 1.38, 12.661], [9.519, 5.755, 8.545], [6.605, 8.215, 6.499], [3.15, 3.108, 7.017], [6.627, 10.364, 8.067], [1.504, 2.949, 8.945], [10.481, 7.232, 6.655], [6.292, 1.67, 23.702], [0.524, 1.989, 14.94], [2.79, 8.392, 25.091], [2.787, 9.645, 23.508], [10.036, 6.529, 19.315], [8.038, 5.807, 23.991], [6.666, 1.883, 18.619], [2.792, 6.92, 23.704], [8.038, 4.432, 25.461], [9.786, 9.647, 23.508], [11.539, 5.809, 23.991], [6.291, 3.14, 25.093], [4.62, 5.695, 21.816], [2.834, 4.454, 21.335], [10.773, 1.606, 16.804], [8.542, 8.233, 21.092], [9.789, 6.923, 23.701], [1.558, 3.049, 21.004], [2.234, 9.191, 12.542], [2.792, 4.394, 23.511], [10.611, 10.091, 17.02], [7.986, 10.572, 21.948], [5.409, 1.515, 20.212], [6.654, 9.029, 21.466], [2.782, 9.756, 21.368], [4.541, 1.992, 25.519], [4.539, 4.433, 25.47], [7.412, 8.931, 16.264], [9.806, 9.951, 21.253], [11.535, 1.994, 25.518], [4.541, 7.244, 25.519], [3.474, 9.546, 17.329], [2.908, 5.755, 19.771], [10.276, 2.888, 21.655], [11.512, 8.423, 18.202], [8.039, 9.684, 25.467], [9.79, 1.675, 23.693], [6.29, 6.922, 23.7], [6.486, 4.171, 16.129], [11.537, 0.558, 23.992], [6.261, 4.314, 21.407], [8.038, 7.241, 25.518], [11.539, 7.243, 25.517], [6.295, 9.646, 23.506], [6.286, 4.395, 23.51], [4.539, 0.558, 23.991], [4.321, 0.587, 21.777], [11.414, 8.6, 21.308], [2.788, 1.67, 23.708], [8.247, 2.878, 19.309], [6.291, 8.391, 25.091], [7.797, 5.641, 21.963], [4.54, 9.684, 25.46], [9.789, 3.142, 25.087], [4.484, 7.089, 20.281], [3.112, 10.031, 14.534], [9.789, 4.399, 23.505], [8.044, 1.99, 25.516], [9.788, 8.392, 25.092], [11.538, 4.435, 25.463], [8.042, 0.555, 23.991], [4.528, 3.325, 20.875], [6.441, 7.324, 20.016], [11.739, 7.044, 20.113], [8.317, 6.316, 20.2], [9.488, 1.546, 20.431], [2.789, 3.143, 25.096], [9.896, 9.689, 19.081], [4.54, 5.805, 23.996], [11.534, 9.685, 25.464], [3.886, 1.653, 18.785], [7.004, 2.525, 21.11], [3.317, 9.794, 10.351], [6.035, 10.09, 19.962], [11.471, 0.527, 21.945], [10.707, 9.354, 18.126], [2.241, 0.416, 19.626], [2.668, 9.622, 13.548], [4.504, 7.519, 17.85], [7.027, 3.312, 15.574], [7.09, 4.713, 19.55], [3.963, 8.543, 17.609], [8.481, 6.921, 15.823], [9.399, 4.158, 20.503], [2.686, 1.271, 18.816], [11.77, 5.795, 21.794], [7.57, 2.462, 14.999], [2.965, 8.336, 19.9], [1.884, 1.789, 17.933], [7.842, 10.464, 18.553], [4.62, 8.421, 21.729], [9.345, 2.58, 17.63], [7.947, 7.923, 16.04]]}, "run_times": ["melt and quench of 2 cells with the learned potential PET-MAD, 64 runs (165 atoms): 2,186 to 5,695 s each on 4 vCPUs (AMD EPYC, Intel Xeon).", "r²SCAN relaxation, 126 runs (165 atoms): 220 to 1,682 s each on 16 vCPUs (AMD EPYC, Intel Xeon).", "HSE06 single point, 4 runs (165 atoms): 579 to 944 s each on 16 vCPUs (AMD EPYC, Intel Xeon)."]}